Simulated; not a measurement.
{"property": "binding of a point defect to a dislocation", "host": "InP", "host_structure": "zinc-blende", "dislocation": "30° Shockley partial", "burgers_vector": "1/6⟨112⟩, 2.41 Å long", "line": "⟨110⟩", "glide_plane": "{111}", "core": "In core", "form": "glide set, with its core atoms paired along the line", "defect": "In vacancy", "series": ["Substitutes for In, and its vacancy, at the 30° Shockley partial (In core) in InP, by defect", "In vacancy at the dislocations of InP, by dislocation"], "definition": "The defect's energy in the perfect crystal less that at its best place found at the core, each over the same cell without it, so that a positive value means attraction. The defect is defined by the atoms added and removed, and may take any shape. The main value has the Fermi level 65% of the way up each method's own gap, which is about as near to the middle as the clean cores stay neutral in HSE06, and on each side the charge that HSE06 makes stable there, among those found. The cores' own bands keep their filling.", "cell": "A periodic cell of 576 atoms, 16.7 Å long along the line, has two straight dislocations of opposite sign, joined by a ribbon of intrinsic stacking fault. Each lies 20 Å from the nearest other, and the cell was strained to cancel its mean stress, except along the line. The two cores are chemically unlike, and can carry opposite charges, which shifts each one's electrostatic potential. One dislocation takes the defect.", "method": "Plane-wave PAW DFT in our DFT code, at 0 K, with no vibrations or spin–orbit coupling. Every run has a cutoff of 330 eV (the middle of its fade, and below the program's default for many elements) and Gaussian smearing of 0.01 eV. r²SCAN relaxed the structures, at its own lattice. The values in HSE06 and a dielectric-dependent r²SCAN hybrid (10.3% exact exchange, which is 1/ε∞ in r²SCAN) are single points on those. Each supercell's energy follows our DFT code's search for lower electronic states, magnetic ones included. The reference is a perfect supercell of 576 atoms with the same length along the line. Forces are under 0.02 eV/Å, at the k-point (¼, ¼, ¼). Charged cells have Kumagai and Oba's correction, with r²SCAN's static permittivity (a mean of 12.7), and the two cells are aligned by the potential at the atoms farthest from the cores. A charge counts only where our own test finds its carriers bound to the defect, and not spread through the cell or along a core. A carrier that only a hybrid's own relaxation would trap is missed.", "search": "At the core the learned potential PET-MAD made 62 relaxations, from unlike sites and from random leaps. At each charge of the main search another learned potential relaxed 42 starts. In 128 more in all, a neighbour had filled the vacancy. DFT relaxed 35 structures: the lowest of those and some sites picked for their strain or bonding, and at other charges its own lowest and some with a bond opened. The perfect crystal was searched likewise, with 25 in DFT.", "known_errors": "This kind of calculation missed its small check against measurements. In Si, r²SCAN binds neutral O 44% and neutral B 90% more strongly than measured, and neutral Au 53% more weakly, though measurements average over sites. A weaker check of sites, mostly against images of nitride alloys, passed with 9 of 10: in eight cases in GaN, AlN and diamond (four from one experiment) r²SCAN puts the solute on the observed side of the core, as its size alone would, and in GaN it picks the dislocation that gathers more Al, but not the one that gathers more Mg. Binding energies in other hosts, and the charge levels, are unchecked. In 15 repeats, a cell with 1.8 times the atoms changed r²SCAN's binding by 0.025 eV (3%) on average, and by up to 0.08 eV (20%) for a charged dopant in GaAs. In 5, a longer line changed it by 0.016 eV (1%) on average. In 29 random cases, two searches from different seeds, one twice as wide and neither with exchanges of atoms, gave main values within 0.05 eV in 25. For a vacancy and an interstitial in SiC they differed by 0.6 and 0.7 eV (19 and 66%). In 6 cases the energy at some charge differed by over 0.1 eV, so the other charges and the levels are less sure. On 67 bindings in 14 semiconductors, r²SCAN in VASP differed by 0.024 eV (2%) on average, and at most by 0.18 eV (43%), for Cu in InP. That leaves out five in which VASP ended in another spin state, and those in which it gave no value. In 58 tests of r²SCAN, PBEsol and RPBE on small cells, these settings gave forces within 0.5% of those at 600 eV with the default cores.", "doubts": ["A charged defect's binding here includes the electrostatic potential of a charged line, which depends on the distance to the other core, and in a real crystal on its screening.", "Some of these results are doubtful; see the notes after them."], "charge": {"at_the_core": 1, "in_the_perfect_crystal": 1}, "binding_energy_eV": {"r²SCAN": 1.93, "HSE06": 1.92, "dielectric-dependent r²SCAN hybrid": 2.03}, "agreement": "All find attraction. They span 0.11 eV, or 6% of their mean size.", "by_charge": {"+3": {"r²SCAN at the core": "1 P + 3 In at 2.40–2.84 Å from the defect's middle, 0.0 μB, but not stable while the clean core is neutral, so the core itself may hold these carriers", "r²SCAN in the perfect crystal": "1 P + 3 In at 2.58–3.09 Å from the defect's middle, 0.0 μB"}, "+2": {"r²SCAN at the core": "1 P + 3 In at 2.36–2.94 Å from the defect's middle, 1.0 μB, but not stable while the clean core is neutral, so the core itself may hold these carriers", "r²SCAN in the perfect crystal": "3 In + 1 P at 2.59–2.72 Å from the defect's middle, 1.0 μB, and metastable, as freeing carriers to a band gains 0.14 eV"}, "+1": {"r²SCAN at the core": "3 P at 2.07–2.29 Å from the defect's middle, 0.0 μB", "r²SCAN in the perfect crystal": "3 In + 1 P at 2.10–2.80 Å from the defect's middle, 0.0 μB", "binding_eV": {"r²SCAN": 1.93, "HSE06": 1.92}}, "0": {"r²SCAN at the core": "3 P at 1.97–2.44 Å from the defect's middle, 1.0 μB", "r²SCAN in the perfect crystal": "3 In + 1 P at 1.89–2.63 Å from the defect's middle, 1.0 μB", "binding_eV": {"r²SCAN": 1.96}}, "−1": {"r²SCAN at the core": "3 P at 1.95–2.39 Å from the defect's middle, 0.0 μB", "r²SCAN in the perfect crystal": "4 P at 2.24–2.58 Å from the defect's middle, 2.0 μB, and metastable, as freeing carriers to a band gains 0.08 eV"}, "−2": {"r²SCAN at the core": "changes the other dislocation's bonds, probably by passing carriers to it", "r²SCAN in the perfect crystal": "4 P at 2.24–2.59 Å from the defect's middle, 1.0 μB"}, "−3": {"r²SCAN at the core": "leaves electrons in a band", "r²SCAN in the perfect crystal": "4 P at 2.24 Å from the defect's middle, 0.0 μB"}}, "charge_levels": {"about": "Transitions between the charges that count, in eV above the perfect crystal's valence edge, so with no shallow, hydrogen-like ones. HSE06 has only the charges that r²SCAN makes stable in or near its gap, at the core or in the crystal. The core's are given only within the window in which the clean core stays neutral, as judged by the clean array's bands and by opening a bond to trap two carriers.", "r²SCAN": {"crystal's_gap": 1.03, "in_the_perfect_crystal": {"+3/+1": 0.07, "+1/−3": 0.79}, "window": [0.56, 1.01], "at_the_core": {"+1/−1": 0.8}, "binding_eV_with_the_Fermi_level_at_the_window's_ends": [1.93, 1.5]}, "HSE06": {"crystal's_gap": 1.36, "in_the_perfect_crystal": {"+3/+1": 0.39, "+1/−3": 1.08}, "window": [0.83, 1.33], "at_the_core": {"+1/−1": 1.05}, "binding_eV_with_the_Fermi_level_at_the_window's_ends": [1.92, 1.47]}}, "structures_in_r²SCAN": {"about": "Of the main states. Atoms are given in Å from the middle of the defect, with z along the line, and at the core y normal to {111}. The crystal's nearest neighbours are 2.56 Å apart.", "clean_core": {"period_ang": 8.35, "in_8.35_ang_of_line": {"rings_of_3_4_5_or_7_atoms": {"5": 3}, "atoms_without_their_four_usual_neighbours": {"In bonded to 1 In and 3 P": 2}}, "shortest_and_longest_bonds_ang": {"In–P": [2.51, 2.65], "In–In": [2.8, 2.8]}, "least_and_greatest_bond_angle_deg": [89, 128]}, "at_the_core": {"ang_from_the_core's_middle": 0.8, "side": "the extra half-plane's (compressed)", "clean_site's_Voronoi_volume_percent_over_the_crystal's": 5.0, "clean_site's_neighbours": {"In": 1, "P": 3}, "electron's_potential_energy_at_the_clean_site_over_the_far_atoms'_eV": 0.58, "nearest_atoms": "3 P at 2.07–2.29 Å from the defect's middle", "ang_off_its_site": 1.12, "host_atoms_that_moved_over_0.3_bonds": 1, "moment_added_to_the_cell_muB": 0.0, "charge_correction_eV": 0.06, "atoms": ["P 1.80 -0.90 -0.50", "P 0.05 2.13 0.49", "P -1.74 -0.90 1.18", "In 0.28 -0.06 -2.90", "In -3.16 -0.20 -0.86", "In 3.11 -0.12 1.70", "In -1.10 3.30 -1.40", "P -2.04 -1.06 -3.03", "In 1.84 -3.47 -0.53", "In 2.28 3.26 0.22", "In -1.86 -3.44 1.27", "In 3.57 -0.26 -2.20", "In -1.13 3.24 2.42", "P 0.08 2.41 -3.53", "In -0.08 0.00 4.34", "P -3.46 2.33 -1.32", "P -0.58 -4.40 -0.75", "In -3.40 -0.26 2.95", "P 2.13 -1.07 3.92"]}, "in_the_perfect_crystal": {"nearest_atoms": "3 In + 1 P at 2.10–2.80 Å from the defect's middle", "moment_added_to_the_cell_muB": 0.0, "charge_correction_eV": 0.06, "shape": "An atom of the other element has filled the vacancy, which leaves an antisite and a vacancy of that element.", "atoms": ["In -0.95 0.47 1.82", "In -0.04 -2.10 0.27", "P -1.23 0.89 -2.16", "In 2.66 0.89 0.08", "P -1.14 3.13 1.97", "P 1.11 -3.21 -1.88", "P -3.38 0.16 -2.22", "P -3.50 -0.02 2.03", "P -2.34 -3.31 0.03", "P -0.22 0.16 -4.05", "P -1.28 3.15 -2.24", "P 3.57 -0.01 -2.08", "P 2.37 3.39 -0.01", "P 0.01 -0.04 4.18", "P 1.20 -3.39 2.14", "P 3.64 -0.04 2.18"]}}, "notes_on_the_results": {"doubts": ["Atoms over two bonds from the defect moved by up to 0.7 Å, so the core has shifted or been rebuilt, and the value holds for one defect in each 17 Å of line."]}, "run_times": ["r²SCAN relaxation of the host alone in the dipole's cell, with a search for lower electronic states, in our DFT code (576 atoms): 53 s on one H100.", "a search of a defect's sites and shapes, with the learned potential PET-MAD, 2 runs (576 atoms): 340 to 350 s each on 16 vCPUs (AMD EPYC).", "r²SCAN relaxation of the defect in the dipole's cell, with a search for lower electronic states, in our DFT code, 35 runs (575 atoms): 49 to 252 s each on one H100.", "relaxations with a learned potential, and not DFT, 22 runs (575 atoms): 4 to 13 s each on one shared H100.", "HSE06 single point of the defect in the dipole's cell, with a search for lower electronic states, in our DFT code, 3 runs (575 atoms): 123 to 128 s each on one H100.", "HSE06 single point of the host alone in the dipole's cell, with a search for lower electronic states, in our DFT code (576 atoms): 116 s on one H100.", "r²SCAN relaxation of carriers that the clean core traps, in the dipole's cell, with a search for lower electronic states, in our DFT code, 2 runs (576 atoms): 49 to 128 s each on one H200.", "HSE06 single point of carriers that the clean core traps, in the dipole's cell, with a search for lower electronic states, in our DFT code (576 atoms): 108 s on one H200.", "dielectric-dependent r²SCAN hybrid single point of the defect in the dipole's cell, with a search for lower electronic states, in our DFT code (575 atoms): 154 s on one H100.", "dielectric-dependent r²SCAN hybrid single point of the host alone in the dipole's cell, with a search for lower electronic states, in our DFT code (576 atoms): 146 s on one H200.", "r²SCAN relaxation of the host alone in the perfect supercell, with a search for lower electronic states, in our DFT code (576 atoms): 46 s on one H100.", "r²SCAN relaxation of the defect in the perfect supercell, with a search for lower electronic states, in our DFT code, 11 runs (575 atoms): 55 to 351 s each on one H200.", "r²SCAN relaxation of the defect in the perfect supercell, with a search for lower electronic states, in our DFT code, 14 runs (575 atoms): 50 to 121 s each on one H100.", "HSE06 single point of the defect in the perfect supercell, with a search for lower electronic states, in our DFT code, 2 runs (575 atoms): 114 to 126 s each on one H100.", "HSE06 single point of the host alone in the perfect supercell, with a search for lower electronic states, in our DFT code (576 atoms): 111 s on one H200.", "HSE06 single point of the defect in the perfect supercell, with a search for lower electronic states, in our DFT code (575 atoms): 113 s on one H200.", "dielectric-dependent r²SCAN hybrid single point of the defect in the perfect supercell, with a search for lower electronic states, in our DFT code (575 atoms): 159 s on one H100.", "dielectric-dependent r²SCAN hybrid single point of the host alone in the perfect supercell, with a search for lower electronic states, in our DFT code (576 atoms): 148 s on one H200."]}